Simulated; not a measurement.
{"formula": "PbTi(PO4)2", "space_group": "C2/c", "property": "electronic permittivity and Born charges", "method": {"name": "HSE06 perturbation theory, with the ions held, on the structure from r²SCAN", "program": "dft", "known_error": "In our tests of HSE06 on 19 crystals without moments, the electronic permittivity was typically 2% from the measured one, and at worst 35% too low."}, "notes": ["The indices and the reflectance, at normal incidence, hold well below the gap and above the vibrations, and the polarisability is by Clausius and Mossotti's relation. A single permittivity is a mean over directions, and the single index and the reflectance follow from the mean electronic permittivity. The principal indices are listed lowest first, and the birefringence is their spread.", "Tensors have x along a and y in the plane of a and b, and a Born tensor is that of the atom at its site's listed position, with a row for each direction of the field. An element's sites are numbered in the structure's order.", "The structure's stability wasn't tested in HSE06.", "The values leave out spin–orbit coupling.", "The remaining notes are on the crystal's structure and ground state.", "In a wide-gap oxide of Ti, V, Nb, Ta, Mo or W, the gap in r²SCAN is typically 0 to 15% below the measured edge of absorption, by our tests."], "caution": "Some of these results are doubtful; see the notes after them.", "structure": {"cell": {"a": 16.72, "b": 5.18, "c": 8.249, "beta": 116.22}, "sites": [["Pb", "4e", 0, 0.662, 0.25], ["Ti", "4c", 0.25, 0.25, 0], ["P", "8f", 0.1441, 0.2374, 0.2585], ["O", "8f", 0.0505, 0.2923, 0.1137], ["O", "8f", 0.1478, 0.0247, 0.8511], ["O", "8f", 0.169, 0.4551, 0.4025], ["O", "8f", 0.2142, 0.2313, 0.1865]], "relaxed_in": "r²SCAN", "starting_structure": "a calculated one from the Materials Project"}, "values": {"electronic_permittivity": 3.52, "refractive_index": 1.88, "principal_refractive_indices": [1.855, 1.861, 1.913], "birefringence": 0.059, "reflectance_below_the_gap": 0.093, "electronic_polarisability_Å3_per_formula_unit": 17.5, "electronic_permittivity_tensor": [[3.62, 0, -0.08], [0, 3.44, 0], [-0.08, 0, 3.5]], "born_charges_e": [{"site": "Pb", "mean": 3.28, "tensor": [[3.8, 0, 0.25], [0, 2.84, 0], [0.07, 0, 3.21]]}, {"site": "Ti", "mean": 5.7, "tensor": [[5.53, -0.12, -1.28], [-0.11, 5.44, 0.36], [0.36, -0.62, 6.14]]}, {"site": "P", "mean": 4.37, "tensor": [[4.23, -0.17, 0.14], [-0.25, 4.86, -0.16], [-0.96, -0.29, 4.02]]}, {"site": "O1", "mean": -1.98, "tensor": [[-2.04, 0.65, -0.44], [0.54, -1.66, 0.08], [-0.06, 0, -2.25]]}, {"site": "O2", "mean": -2.32, "tensor": [[-1.86, 0.09, -0.46], [-0.1, -3.18, -1.18], [-0.48, -1.1, -1.91]]}, {"site": "O3", "mean": -2.3, "tensor": [[-1.78, -0.2, -0.36], [-0.41, -3.01, -1.19], [-0.59, -1.23, -2.1]]}, {"site": "O4", "mean": -2.27, "tensor": [[-3.22, -0.04, 1.64], [0.08, -1.15, 0.01], [1.88, 0.11, -2.43]]}]}, "ground_state": {"method": "r²SCAN", "program": "dft", "energy_above_hull_meV_per_atom": 0, "magnetic_order": "none"}, "notes_on_the_results": {"notes": ["Those differ slightly, which adds to the error of any difference between the runs, and can by itself fail a check.", "The field's k-mesh was a little too coarse. So HSE06's response is corrected by two thirds of the change that r²SCAN shows from that mesh to a converged one, since HSE06's electronic permittivity changed by about that share in our tests. Uncorrected, the mean electronic permittivity is 3.49."]}, "run_times": {"this_property": ["HSE06 single point (24 atoms, 9 k-points): 13 s on 16 vCPUs (AMD EPYC).", "HSE06 DFPT permittivity and Born charges with their ground state (24 atoms, 9 k-points): 9.2 min on 16 vCPUs (AMD EPYC).", "r²SCAN DFPT permittivity and Born charges with their ground state (24 atoms, 9 k-points): 48 s on 16 vCPUs (AMD EPYC).", "r²SCAN DFPT permittivity and Born charges with their ground state (24 atoms, 36 k-points, further k-points of its own for the field's response): 26 s on 16 vCPUs (AMD EPYC).", "Together these used 2.8 vCPU-hours."]}}